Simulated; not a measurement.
{"material": "amorphous Sb₅₄Se₄₆", "family": "selector and phase-change alloys", "design": {"base": "Sb", "second": "Se", "second_percent": 46, "third": null, "third_percent": 0, "fourth": null, "fourth_percent": 0}, "nominal_atomic_percent": {"Sb": 54.0, "Se": 46.0}, "method": "One cell of this glass, which learned potentials quenched from the melt and DFT then relaxed. One cell's values scatter about the glass's. The melts were cooled under a load, which was chosen to bring six trial glasses near their measured densities. So fast a quench leaves more disorder than a real glass has, and the composition may really crystallise or unmix. VASP then calculated the cells in r²SCAN+rVV10 at one k-point, without spin. A cell counts as relaxed if no force is over 0.15 eV/Å. A learned potential proposes how the ions follow a strain or a field, and directions in which it slides are pinned. That can leave one cell's modulus a fifth too high. The moduli are Voigt's averages, an upper bound. Neighbours are counted within 0.4 Å of the sum of their covalent radii but not across four-membered rings, and their means are over the atoms. The mean bond length averages each kind of bond's median. The formation energy is from the elements' crystals and molecules, whose runs had their own cutoff and k-meshes, with no correction. The electrons' responses are plain r²SCAN's. The spectrum is of independent electrons on a finer mesh, with the empty bands raised by HSE06's shift. Tauc's line is fitted where α is 100,000 to 400,000 per cm. The index is at 1550 nm, from that spectrum alone. The index leaves out the defects' absorption, below the Tauc gap or under 0.25 eV in r²SCAN. A nearly gapless cell's index can be a fifth from the others'.", "check_against_measurements": {"summary": "Against measurements on chalcogenide films and glasses, this method's mean error, and its root-mean-square error in a change, were: density 3% low and 4% (32 cases, and 1 with no value); Young's modulus 14% low and 20% (32 cases); index 7% high and 11% (18 cases); dielectric constant κ 4% high and 24% (8 cases, and 2 with no value); Tauc gap 22% low and 29% (27 cases). Over amorphous materials of all sorts, they were 1% high and 2% for 50 bond lengths, and 1% high and 13% for 53 coordination numbers. Between like materials the Tauc gap did no better than predicting no change. There were too few cases to judge dielectric constant κ. No formation energy or thermal conductivity was compared.", "properties": {"density": {"bar": "met", "least_change_taken_as_resolved": "10%"}, "Young's modulus": {"bar": "missed, with an error in a change of 20%, against a bar of 13% and 44% for predicting no change", "least_change_taken_as_resolved": "22%"}, "refractive index": {"bar": "missed, with an error in a change of 11%, against a bar of 3.5% and 22% for predicting no change", "least_change_taken_as_resolved": "13%"}, "mean bond length": {"bar": "missed, with an error in a change of 2.7% among films, against a bar of 2% and 22% for predicting no change", "least_change_taken_as_resolved": "4%"}, "mean coordination number": {"bar": "missed, with an error in a change of 13% (15% among films), against a bar of 10% and 69% for predicting no change", "least_change_taken_as_resolved": "17%"}}, "failed": {"Tauc gap, between like materials": "an error in a change of 29%, against a bar of 9% and 24% for predicting no change"}}, "atoms_in_the_cell": {"Sb": 54, "Se": 46}, "density_g_per_cm3": 5.665, "youngs_modulus_gpa": 27.353, "mean_coordination": 2.78, "mean_bond_length_angstrom": 2.742, "formation_energy_ev_per_atom": -0.11, "bulk_modulus_gpa": 20.903, "shear_modulus_gpa": 10.669, "failures": [], "structure_from_the_learned_potential": {"cubic_cell_side_angstrom": 14.319, "positions_angstrom": {"Sb": [[2.926, 4.185, 5.438], [8.902, 12.191, 1.923], [14.193, 7.826, 2.717], [5.498, 5.194, 11.344], [3.624, 10.258, 10.354], [1.72, 0.555, 1.796], [11.139, 6.303, 10.653], [8.438, 3.467, 1.534], [0.48, 10.442, 1.723], [3.586, 0.906, 12.62], [6.49, 8.722, 4.974], [4.117, 3.958, 0.996], [5.357, 13.24, 11.393], [3.588, 5.898, 9.12], [0.66, 2.604, 9.081], [5.803, 2.519, 13.49], [9.491, 2.428, 8.357], [12.754, 4.129, 5.932], [13.94, 6.551, 0.113], [11.303, 13.019, 9.543], [13.784, 10.805, 10.157], [9.798, 8.022, 6.969], [9.613, 11.812, 11.573], [1.312, 4.982, 12.311], [4.628, 1.667, 8.38], [8.951, 0.092, 12.683], [6.675, 2.895, 5.076], [6.236, 5.139, 2.649], [0.105, 2.154, 4.617], [6.501, 11.889, 7.326], [3.314, 10.228, 2.293], [11.163, 6.432, 13.87], [1.123, 7.894, 5.71], [13.074, 1.764, 12.233], [11.771, 11.537, 13.49], [12.773, 13.258, 2.363], [10.707, 0.121, 5.501], [9.217, 4.22, 11.375], [5.708, 7.534, 1.03], [5.806, 0.367, 1.636], [9.122, 13.866, 7.872], [7.24, 7.96, 9.038], [9.744, 6.824, 2.125], [0.905, 5.381, 7.225], [11.542, 8.774, 3.316], [13.048, 11.316, 6.142], [2.137, 7.785, 10.883], [1.664, 11.768, 11.803], [3.886, 13.917, 4.905], [1.238, 9.459, 13.433], [3.734, 6.976, 4.881], [7.956, 8.191, 12.923], [13.485, 3.933, 1.179], [2.485, 9.847, 7.69]], "Se": [[8.164, 10.575, 5.678], [7.235, 0.597, 10.73], [10.603, 13.974, 1.022], [4.199, 13.296, 9.091], [4.158, 10.974, 6.02], [12.002, 7.65, 5.6], [12.8, 9.365, 12.495], [4.853, 7.863, 7.8], [2.768, 3.364, 10.526], [10.794, 12.104, 4.359], [0.298, 0.464, 10.521], [3.248, 7.497, 2.298], [11.009, 3.847, 13.655], [6.294, 0.723, 6.495], [7.361, 5.028, 9.448], [5.001, 4.229, 7.059], [0.811, 11.864, 7.887], [12.453, 1.466, 3.058], [14.263, 13.775, 0.175], [5.644, 12.692, 3.401], [9.055, 3.462, 6.017], [1.607, 13.044, 3.644], [12.099, 2.399, 7.801], [7.154, 10.655, 9.465], [10.836, 1.199, 10.901], [10.383, 4.49, 3.018], [13.035, 13.89, 6.544], [1.093, 2.891, 13.925], [3.632, 5.925, 13.554], [0.068, 8.333, 9.409], [10.098, 10.192, 0.668], [3.538, 13.562, 0.413], [10.715, 5.823, 8.104], [8.055, 1.398, 3.121], [4.124, 1.822, 3.418], [0.645, 4.4, 3.288], [5.838, 7.975, 11.361], [6.897, 9.358, 2.437], [13.346, 4.018, 10.871], [3.993, 9.933, 14.145], [7.867, 5.608, 13.241], [9.568, 8.411, 10.819], [7.149, 12.799, 14.297], [2.383, 1.372, 7.162], [8.171, 6.745, 5.287], [11.389, 10.615, 7.998]]}}, "structure_relaxed_by_dft": {"cubic_cell_side_angstrom": 14.41, "positions_angstrom": {"Sb": [[2.885, 4.306, 5.565], [8.908, 12.218, 1.817], [14.392, 8.078, 2.883], [5.502, 5.085, 11.443], [3.691, 10.382, 10.489], [1.618, 0.375, 1.768], [11.167, 6.362, 10.688], [8.54, 3.553, 1.552], [0.697, 10.745, 1.8], [3.592, 0.775, 12.798], [6.563, 8.816, 4.977], [4.151, 3.966, 0.961], [5.394, 13.245, 11.517], [3.679, 5.784, 9.166], [0.601, 2.62, 9.13], [5.831, 2.4, 13.626], [9.57, 2.52, 8.407], [12.91, 4.061, 5.871], [14.223, 6.662, 0.272], [11.384, 13.182, 9.544], [13.923, 11.036, 10.067], [9.778, 8.013, 7.034], [9.713, 11.948, 11.603], [1.303, 4.949, 12.36], [4.513, 1.604, 8.562], [8.97, 0.13, 12.695], [6.688, 2.796, 5.025], [6.287, 5.117, 2.634], [0.158, 2.009, 4.617], [6.671, 11.894, 7.323], [3.568, 10.271, 2.157], [11.495, 6.587, 13.884], [1.088, 7.974, 5.814], [13.155, 1.793, 12.333], [11.837, 11.602, 13.557], [12.723, 13.316, 2.26], [10.856, 0.312, 5.581], [9.262, 4.264, 11.548], [5.759, 7.501, 1.017], [5.782, 0.311, 1.674], [9.203, 14.056, 7.882], [7.244, 7.933, 9.157], [9.933, 6.978, 1.973], [0.75, 5.409, 7.273], [11.619, 8.903, 3.365], [13.028, 11.491, 6.118], [2.116, 7.988, 11.157], [1.683, 11.967, 11.762], [4.038, 14.026, 4.989], [1.227, 9.665, 13.4], [3.723, 7.097, 4.982], [7.91, 8.229, 13.025], [13.581, 4.003, 1.27], [2.562, 9.928, 7.793]], "Se": [[8.307, 10.614, 5.67], [7.244, 0.455, 10.683], [10.532, 14.11, 0.967], [4.13, 13.346, 9.248], [4.283, 11.062, 6.131], [11.996, 7.754, 5.648], [12.949, 9.488, 12.529], [4.848, 7.873, 7.937], [2.782, 3.287, 10.617], [10.892, 12.378, 4.39], [0.229, 0.489, 10.558], [3.274, 7.544, 2.348], [11.281, 3.993, 13.801], [6.131, 0.637, 6.521], [7.411, 4.845, 9.58], [4.947, 4.3, 7.318], [0.868, 11.975, 7.892], [12.589, 1.444, 3.006], [14.299, 13.871, 0.026], [5.788, 12.764, 3.559], [8.991, 3.473, 6.047], [1.244, 12.881, 3.594], [12.216, 2.484, 7.86], [7.205, 10.613, 9.478], [10.872, 1.276, 10.975], [10.462, 4.682, 3.019], [13.158, 14.043, 6.647], [1.04, 2.92, 14.017], [3.671, 5.962, 13.607], [0.188, 8.517, 9.5], [10.122, 10.202, 0.56], [3.536, 13.472, 0.511], [10.741, 5.803, 8.146], [8.061, 1.446, 3.161], [4.065, 1.755, 3.392], [0.877, 4.243, 3.304], [5.835, 7.868, 11.45], [6.918, 9.402, 2.416], [13.432, 4.047, 10.929], [4.091, 9.863, 14.084], [8.0, 5.651, 13.428], [9.597, 8.46, 10.941], [7.16, 12.815, 14.346], [2.347, 1.398, 7.23], [8.158, 6.775, 5.346], [11.377, 10.815, 7.999]]}}, "run_times": ["melt and quench on a learned NEP in LAMMPS, and an anneal on PET-MAD-S 1.6, 6 runs (100 atoms): 1,095 to 1,286 s each on 4 vCPUs (AMD EPYC).", "r²SCAN+rVV10 relaxation in VASP, 6 runs (100 atoms): 330 to 2,841 s each on 16 vCPUs (AMD EPYC, Intel Xeon).", "r²SCAN response to a field in VASP, with no result, 2 runs: 4,171 to 6,886 s each on 16 vCPUs (AMD EPYC, Intel Xeon).", "r²SCAN+rVV10 elastic constants in VASP, 6 runs (100 atoms): 810 to 1,522 s each on 16 vCPUs (AMD EPYC, Intel Xeon).", "HSE06 levels in VASP, 4 runs (100 atoms): 167 to 272 s each on 16 vCPUs (AMD EPYC, Intel Xeon).", "r²SCAN optical spectrum in VASP, 4 runs (100 atoms): 424 to 766 s each on 16 vCPUs (AMD EPYC, Intel Xeon).", "r²SCAN response to a field in VASP, 2 runs (100 atoms): 2,387 to 7,623 s each on 16 vCPUs (AMD EPYC, Intel Xeon).", "r²SCAN+rVV10 force constants in VASP, 2 runs (100 atoms): 392 to 606 s each on 16 vCPUs (AMD EPYC)."]}